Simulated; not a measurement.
{"formula": "Ba2YTaO6", "space_group": "I4/m", "property": "point defect", "of": {"defect": "K on Ba's site"}, "method": {"name": "HSE06 supercell at one k-point, with the atoms held where r²SCAN left them after a search in PBEsol, and corrected for its size", "program": "VASP 6.6.1, with our DFT code for the band gap and the permittivities, and pydefect 0.10.1 for the correction", "known_error": "Only two deep acceptors' levels were checked, which were 0.06 and 0.13 eV deeper than measured; it binds localised holes less deeply than our study in r²SCAN, by up to 2 eV in the widest gaps."}, "notes": ["Charges from +1 to −1 were calculated, in a supercell of 60 atoms whose images lie 10.3 Å apart. There, at one mean-value k-point, away from Γ, VASP relaxed nine defect structures with PBEsol, and then, with r²SCAN, the best at each charge that the defect held. A relaxation stops, often at its first step in the second functional, once it is predicted to gain under 4 meV more in the first or 8 meV in the second, and that gain is counted. One that runs out of steps may have up to 50 meV left. The size correction (after Kumagai and Oba) uses a static permittivity of 34 to 36 by axis.", "This K has no valence electron left to give once the defect's charge is −1, so at +1 the further holes are on the host's atoms. Only the nearest neighbours are listed, so longer bonds may be left out.", "In such a compound of Ta, HSE06's gap may be too wide as well as too narrow, and the levels' depths err with it.", "The remaining notes are on the crystal's structure and ground state.", "In a wide-gap oxide of Ti, V, Nb, Ta, Mo or W, the gap in r²SCAN is typically 0 to 15% below the measured edge of absorption, by our tests."], "caution": "Some of these results are doubtful; see the notes after them.", "values": {"host_band_gap_eV": 5.06, "stable_charges": [1, -1], "transition_levels": [{"charges": "+1/-1", "above_valence_band_eV": 0.54, "below_conduction_band_eV": 4.52}]}, "structure": {"cell": {"a": 5.965, "c": 8.48}, "sites": [["Ba", "4d", 0, 0.5, 0.25], ["Y", "2a", 0, 0, 0], ["Ta", "2b", 0, 0, 0.5], ["O", "4e", 0, 0, 0.2645], ["O", "8h", 0.2394, 0.29, 0]], "relaxed_in": "r²SCAN", "starting_structure": "a calculated one from the Materials Project"}, "ground_state": {"method": "r²SCAN", "program": "our DFT code", "energy_above_hull_meV_per_atom": 0, "magnetic_order": "none"}, "notes_on_the_results": {"notes": ["VASP then ran HSE06 on three of the defect's structures and on the perfect cell, with the atoms held. Those are the states that were stable in r²SCAN or might become so, and the hybrid hasn't tested any other charge. The valence-band top is the perfect cell's highest level, moved by r²SCAN's step from its k-point to the true top, and the gap of 5.1 eV is HSE06's by our DFT code. These values leave out spin–orbit coupling, which narrows the ground state's gap by 0.07 eV.", "As the Fermi level rises through the gap, the defect's charge goes from +1 to −1. (+1/−1) lies 0.54 eV above the valence-band top and 4.52 eV below the conduction-band bottom. It takes more than one electron at once (negative U), and there the charge 0 lies 0.10 eV higher.", "Counting from the valence-band top, the study from r²SCAN's energies, in the same gap, has (+1/0) unsettled at 0.23 eV; (0/−1) at 0.71 eV. That study's energy at a charge of 0 isn't plain r²SCAN's, whose self-interaction tends to spread a carrier. The trapped hole's energy is taken from its orbital, as calculated in the same structure without that carrier.", "At a charge of −1, it has 12 O at 2.96 to 3.16 Å, where Ba had 12 O at 2.85 to 3.15 Å. At a charge of +1, it has 12 O at 2.67 to 3.29 Å, where Ba had 12 O at 2.85 to 3.15 Å, and 2 O atoms have moved 0.7 to 0.8 Å off their sites, and two O have formed a bond of 1.52 Å.", "At a charge of +1, HSE06 leaves a force of 0.7 eV/Å, net of any in the perfect cell, on an atom, so that state might gain up to some tenths of an eV by relaxing. With self-interaction taken out, the study in r²SCAN traps a hole 0.71 eV from the valence-band top, at a charge of 0. Methods can differ by half an eV or more on such a carrier, even on one structure."]}, "run_times": {"this_property": ["Our DFT code, HSE06 single point with band energies (10 atoms, 4×4×4 k-mesh, bands at 2 k-points): 33 s on 16 vCPUs (Intel Xeon).", "Our DFT code, r²SCAN single point with band energies (10 atoms, 5×5×5 k-mesh, bands at 4 k-points): 14 s on 4 vCPUs (Intel Xeon).", "Our DFT code, r²SCAN DFPT Γ-point phonons, permittivity and Born charges with their ground state (10 atoms, 4×4×4 k-mesh, further k-points of its own for the field's response): 20 s on 16 vCPUs (AMD EPYC).", "pydefect, finite-size charge corrections, 19 runs: 2 to 4 s each on 4 vCPUs (AMD EPYC), summing to 47 s.", "Its runs, timed or not, include those on the perfect crystal, and the semilocal search for the defect's structures."]}}